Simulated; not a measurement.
{"formula": "Ga2Te2Se", "space_group": "Cc", "property": "spin–orbit splittings at the band edges", "method": {"name": "r²SCAN with spin–orbit coupling", "program": "dft", "known_error": "In our tests on 11 semiconductors with no atom heavier than tellurium, r²SCAN's split-off energies were typically 5% under the measured ones (in Carrier and Wei, arXiv:cond-mat/0403409), while its gaps are usually too narrow, and its spin splittings have had only one test against measurement (Sakano et al., arXiv:1205.3005)."}, "notes": ["The bands, and so the gap, were made self-consistent with spin–orbit coupling, with no atom moved.", "Coordinates of k are in the reciprocal axes of the conventional cell.", "The remaining notes are on the crystal's structure and ground state.", "Without spin–orbit coupling, a narrow gap in r²SCAN+rVV10 of a compound of Sb, Te, Hg or Tl can be too wide as well as too narrow."], "structure": {"cell": {"a": 12.217, "b": 7.265, "c": 7.649, "beta": 120.12}, "sites": [["Ga", "4a", 0, 0.0576, 0], ["Ga", "4a", 0.1741, 0.4068, 0.5036], ["Te", "4a", 0.0266, 0.4117, 0.1082], ["Te", "4a", 0.2167, 0.0955, 0.6778], ["Se", "4a", 0.3695, 0.4128, 0.1265]], "relaxed_in": "r²SCAN+rVV10", "starting_structure": "a calculated one from the Open Quantum Materials Database"}, "values": {"r²SCAN_gap_without_the_coupling_eV": 1.06, "r²SCAN_gap_with_the_coupling_eV": 0.97, "valence_top_at": "near k = (0, 0.11, 0)", "conduction_bottom_at": "Γ", "valence_spin_splitting_meV": 23, "valence_spin_splitting_coefficient_α_eV_Å": 0.33, "conduction_spin_splitting_meV": 0, "conduction_spin_splitting_coefficient_α_eV_Å": 0.31}, "measured": ["Measured on Ga2SeTe2 (defect zincblende with ordered vacancy planes, F-43m): band gap 1.22 eV (optical transmission and reflectance)."], "ground_state": {"method": "r²SCAN+rVV10", "program": "dft", "energy_above_hull_meV_per_atom": 30, "magnetic_order": "none"}, "notes_on_the_results": {"notes": ["Without the coupling, neither edge is a threefold level that lies clear of the other bands, so no split-off energy is given.", "Spins at the valence edge: the band's two branches lie 23 meV apart. The edge lies 0.096 Å⁻¹ from Γ, where time reversal makes them meet, and 5.9 meV higher than the band there. Near Γ they part by 2αk, with a linear coefficient α of 0.33 eV Å roughly along [3 0 2], 0.14 along [0 1 0], and next to nothing at right angles to both. The edge's offset is partly in a direction with less splitting, and parts the levels only as 0.041 Å⁻¹ would at the largest α. The spins mix Rashba's pattern with Dresselhaus's. Their component along any one axis makes up at most 86% of their squared length, with each direction of k weighted by its splitting squared. Rashba's pattern makes up 85% of the spins' squared length, with the same weights.", "Spins at the conduction edge: the band's two branches lie within 1 meV of each other. Near Γ they part by 2αk, with a linear coefficient α of 0.31 eV Å along [0 0 1], 0.20 along [0 1 0], and next to nothing at right angles to both. The spins mix Rashba's pattern with Dresselhaus's. Their component along any one axis makes up at most 71% of their squared length, with each direction of k weighted by its splitting squared. Rashba's pattern makes up 64% of the spins' squared length, with the same weights.", "The remaining notes are on the crystal's structure and ground state.", "Another structure of this formula, one from OQMD in space group Cc too but with its atoms arranged differently, lies 15 meV per atom below the crystal."]}, "run_times": {"this_property": ["r²SCAN single point, 2 runs (10 atoms): 11 s (36 k-points) and 35 s (135 k-points) on 4 vCPUs (AMD EPYC).", "r²SCAN single point with band energies (10 atoms, 36 k-points, bands at 78 k-points): 13 s on 16 vCPUs (AMD EPYC).", "r²SCAN single point with band energies (10 atoms, 36 k-points, bands at 14 k-points): 17 s on 4 vCPUs (AMD EPYC).", "r²SCAN+SOC single point with band energies (10 atoms, 36 k-points, with a search for the band edges over many further k-points): 45 s on 16 vCPUs (AMD EPYC).", "Together these used 20 vCPU-minutes."]}}